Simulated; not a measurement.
{"formula": "NH4ScAs2O7", "space_group": "P2_1/c", "property": "point defect", "of": {"defect": "Mo on As's site", "site": ["As", "4e", 0.4411, 0.6332, 0.6915]}, "method": {"name": "r²SCAN supercell at one k-point, searched from several starting structures in PBEsol, corrected for its size, and set against HSE06's band edges", "program": "VASP 6.6.1, with our DFT code for the band edges and the permittivity, and pydefect 0.10.1 for the correction"}, "notes": ["Only the nearest neighbours are listed, so longer bonds may be left out.", "The remaining notes are on the crystal's structure and ground state.", "The gap in r²SCAN is typically 20 to 30% too narrow, by our tests."], "caution": "Some of these results are doubtful; see the notes after them.", "values": {"stable_charges": null, "transition_levels": null, "formation_energy_with_fermi_level_at_valence_band_top_eV": null, "formation_energy_with_fermi_level_in_mid_gap_eV": null}, "structure": {"cell": {"a": 7.826, "b": 10.795, "c": 8.851, "beta": 107.8}, "sites": [["N", "4e", 0.1793, 0.1552, 0.0542], ["H", "4e", 0.1075, 0.1221, 0.1264], ["H", "4e", 0.0989, 0.2122, -0.0314], ["H", "4e", 0.2113, 0.08, -0.0023], ["H", "4e", 0.2967, 0.1964, 0.1214], ["Sc", "4e", 0.238, 0.6055, 0.2591], ["As", "4e", 0.1321, 0.5937, 0.8298], ["As", "4e", 0.4411, 0.6332, 0.6915], ["O", "4e", 0.0054, 0.5153, 0.2749], ["O", "4e", 0.0822, 0.7315, 0.741], ["O", "4e", 0.1467, 0.5964, 0.019], ["O", "4e", 0.306, 0.6121, 0.5075], ["O", "4e", 0.3435, 0.5493, 0.8156], ["O", "4e", 0.3582, 0.0691, 0.776], ["O", "4e", 0.4591, 0.7199, 0.2565]], "relaxed_in": "r²SCAN", "starting_structure": "a measured one from the Crystallography Open Database"}, "ground_state": {"method": "r²SCAN", "program": "our DFT code", "energy_above_hull_meV_per_atom": 20, "magnetic_order": "none"}, "notes_on_the_results": {"notes": ["Charges from +1 to −1 were calculated, in a supercell of 120 atoms whose images lie 9.9 Å apart. There, at one mean-value k-point, away from Γ, VASP relaxed 15 defect structures with PBEsol, and then, with r²SCAN, the best at each charge that the defect held. A relaxation stops, often at its first step in the second functional, once it is predicted to gain under 4 meV more in the first or 8 meV in the second, and that gain is counted. One that runs out of steps may have up to 50 meV left. The size correction (after Kumagai and Oba) uses a static permittivity of 7.8 to 8.7 by axis. Of two sites it is on the one that is lowest at a charge of +1, by 0.09 eV in PBEsol. Its other charges were started only there, and on another site its levels may differ.", "The band edges are HSE06's, by our DFT code, 5.9 eV apart. Aligned by the mean electrostatic potential, HSE06's valence-band top lies 0.80 eV below r²SCAN's, and its conduction-band bottom 0.44 eV above r²SCAN's, whose gap is 4.64 eV with the supercell's settings. Unless it is said below, a deep level stays put while those edges move, so its depth changes by that edge's shift.", "The defect's levels aren't settled, since the perfect crystal itself gains by the distortion that the defect sets off.", "What follows is what came out all the same, and none of it is settled. Started from the distortion around one of the defect's states, the perfect supercell falls by 0.11 eV in PBEsol, and each state's energy may hold a gain of that kind. As the Fermi level rises through the gap, the defect's charge goes from +1 to −1. (+1/−1) lies 3.35 eV above the valence-band top and 2.54 eV below the conduction-band bottom. It takes more than one electron at once (negative U), and there the charge 0 lies 0.57 eV higher.", "At a charge of +1, it has 4 O at 1.73 to 1.89 Å, where As had 4 O at 1.66 to 1.77 Å. At a charge of −1, it has 4 O at 1.70 to 1.80 Å, where As had 4 O at 1.66 to 1.77 Å, and lies 0.7 Å off the site, and 2 O atoms have moved 2.2 to 2.3 Å off their sites.", "Formation energy, not settled: 0.01 eV with the Fermi level in mid-gap (−2.93 eV at the valence-band top and −2.12 eV at the conduction-band bottom), with chemical potentials, counted from the elements at 0 K, of −2.68 eV for Mo and −0.19 eV for As, in equilibrium with solid As₂O₃ from the Materials Project, solid H₂O from the Materials Project, solid Sc(OH)₃ from the Materials Project, solid ScAsO₄·H₂O (structure by analogy) and solid Sc₂Mo₃O₁₂ from the Materials Project. By these energies the crystal can't form from H₂, N₂ and O₂ at 1000 K and 1 bar (−0.71 eV for H, −1.03 eV for N and −1.10 eV for O), so, of the growths that its competing phases allow, the one that needs the least of those gases is taken, whether or not it is the best. Where the energy is below zero, the defect would form until it had moved the Fermi level. These energies put the crystal 19 meV per atom above its competing phases of other formulas, which is within the functional's error, so it is taken as level with them, which narrows the chemical potentials' range or fixes them.", "At a charge of +1, 0 and −1 at least one starting structure didn't settle, or rearranged the whole cell, and is left out. Where Mo has a partly filled d or f shell, its levels are less sure, since r²SCAN misplaces such a shell.", "The remaining notes are on the crystal's structure and ground state.", "Learned potentials relaxed some other structures of this formula and put them higher, and DFT didn't calculate them, so one may still be lower."], "on_the_method": {"known_error": "Twenty donors' levels were 0.15 eV from measured ones on average, but the seven deeper than 0.1 eV were 0.4 off and the worst 1.4; formation energies were 0.5 eV off for Schottky and Frenkel pairs, nearly all in halides, and a like calculation of neutral oxygen vacancies was 0.8 eV off."}}, "run_times": {"this_property": ["Our DFT code, r²SCAN single point, 2 runs (60 atoms): 6 s (16 k-points) and 25 s (60 k-points) on 16 vCPUs.", "Our DFT code, HSE06 single point (60 atoms, 8 k-points): 3.4 min on 32 vCPUs (Intel Xeon).", "Our DFT code, r²SCAN single point with band energies (60 atoms, 36 k-points, bands at 4 k-points): 23 s on 16 vCPUs (Intel Xeon).", "Our DFT code, r²SCAN DFPT Γ-point phonons, permittivity and Born charges with their ground state (60 atoms, 16 k-points, further k-points of its own for the field's response): 6.0 min on 16 vCPUs (Intel Xeon).", "pydefect, finite-size charge corrections, 14 runs: 2 to 3 s each on 4 vCPUs, summing to 32 s.", "Its runs, timed or not, include those on the perfect crystal, and any on an element, but not those behind its hull of competing phases."]}}